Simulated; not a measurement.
{"formula": "C7H3Br2N", "space_group": "C2/m", "property": "Bader charges", "method": {"name": "r²SCAN+rVV10, with Bader's analysis of the density", "program": "our DFT code", "known_error": "In our tests on over 100 crystals, our DFT code's and VASP's mean charges of an element differed by 0.01 e in the median, and by about 0.3 e at most, in perchlorates, where our DFT code's match a calculation with all the electrons."}, "notes": ["Sites are numbered by element in the order of the structure's list, and are given only where an element's atoms differ by 0.05 e or more.", "A Bader charge is not an oxidation state: in a salt it's usually smaller, and in an alloy it also counts how the atoms share the space.", "Our own script averages the atoms' charges, and gives any maximum of the density on a bond between two like atoms of a non-metal or metalloid to those atoms.", "The remaining notes are on the crystal's structure and ground state.", "In a crystal of molecules, the gap in r²SCAN+rVV10 was typically 35 to 45% narrower than by G₀W₀ in our tests."], "structure": {"cell": {"a": 18.125, "b": 21.079, "c": 3.878, "beta": 101.48}, "sites": [["C", "4g", 0, 0.1122, 0], ["C", "4g", 0, 0.2447, 0], ["C", "4g", 0, 0.312, 0], ["C", "4i", 0.183, 0, 0.5837], ["C", "4i", 0.254, 0, 0.4824], ["C", "4i", 0.3938, 0, 0.2843], ["C", "8j", 0.0604, 0.1446, 0.9115], ["C", "8j", 0.06, 0.2103, 0.9124], ["C", "8j", 0.1402, 0.4425, 0.6656], ["C", "8j", 0.2095, 0.4429, 0.5672], ["H", "4g", 0, 0.0608, 0], ["H", "4i", 0.4478, 0, 0.2043], ["H", "8j", 0.1068, 0.1188, 0.8405], ["H", "8j", 0.1127, 0.3981, 0.7024], ["N", "4g", 0, 0.367, 0], ["N", "4i", 0.1253, 0, 0.669], ["Br", "8j", 0.1413, 0.256, 0.7959], ["Br", "8j", 0.2434, 0.1339, 0.514]], "relaxed_in": "r²SCAN+rVV10", "starting_structure": "a measured one from the Crystallography Open Database"}, "values": {"mean_charges_e": {"C": 0.14, "H": 0.11, "N": -1.25, "Br": -0.04}, "charges_of_unlike_sites_e": {"C1": 0.0, "C2": 0.15, "C3": 0.94, "C4": 0.94, "C5": 0.15, "C6": -0.01, "C7": 0.04, "C8": -0.09, "C9": 0.04, "C10": -0.09}, "mean_basin_volumes_Å3": {"C": 10.3, "H": 6.5, "N": 24.5, "Br": 32.2}}, "ground_state": {"method": "r²SCAN+rVV10", "program": "our DFT code", "energy_above_hull_meV_per_atom": 361, "magnetic_order": "none"}, "run_times": {"this_property": ["Our DFT code, r²SCAN+rVV10 single point with Bader charges (52 atoms, 60 k-points): 32 s on 16 vCPUs (AMD EPYC)."]}}